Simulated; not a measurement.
{"material": "amorphous Sc₀.₇Zr₀.₃O₁.₆₅ on Si", "family": "amorphous insulators on silicon, germanium and other cubic channels", "design": {"channel": "Si", "host": "Sc", "guest": "Zr", "share": 0.3, "nitrogen": 0}, "what": "one periodic stack of amorphous Sc₀.₇Zr₀.₃O₁.₆₅ and Si(001), with two interfaces", "formula": "Sc30Zr13O87Si88", "method": "A stack is periodic, with two abrupt interfaces on Si(001), and has no native oxide, interlayer, hydrogen or fixed charge. The insulator has just enough extra anions to take the electrons of the faces' cut bonds. The insulator was melted and quenched between the faces by the learned potential PET-MAD, with every mass set to 25 u, under restraints that keep the channel whole, its back bonds free of anions, the anions apart and the film unpolarised. Then r²SCAN relaxed it for up to about eight steps at one k-point, with the channel's inner planes held, and lined up the two sides by the potentials at their atoms. The insulator's edges are medians over 6 cells of the glass alone, which PET-MAD quenched and r²SCAN relaxed. They are from PBE0 with 1/ε∞ of exact exchange, in one snapshot of PET-MAD's zero-point and 300 K vibrations. The channel's edges are HSE06's at r²SCAN's lattice, with the valence edge raised as spin–orbit coupling raises r²SCAN's. The code is our DFT code, but for the channel's lattice and spin–orbit shift and the glass's ε∞, which are VASP's.", "check_against_measurements": {"summary": "This method failed its check, against internal photoemission from one group on 12 channels and photoemission from seven groups on silicon. Between channels, a change in the insulator's conduction edge over the channel's valence edge was 0.68 eV off (root mean square), where 0.5 was allowed and predicting no change gives 0.70. A change of insulator was 0.69 eV off for electrons, against 0.64, and 0.87 for holes, against 0.92. Without silica, both were about twice as far off as predicting no change. Against internal photoemission, the conduction edges of insulators other than silica lay 0.5 eV too low on silicon, on average, and 0.5 eV too high on germanium. Barriers for holes were 0.7 eV too high on average, and Al₂O₃'s and HfO₂'s on silicon 0.9 to 2.3 eV too high. Nine of the alloy channels weren't compared, SiGe among them. The channel's gap, which the barrier for electrons subtracts, is unchecked, as are the density, the permittivity and the bonds.", "properties": {}}, "caveats": ["The potential feels no long-range field, and it sets where the ions near the interface end up, and so the interface's dipole. Melting eight pairs again in r²SCAN moved their mean barriers by up to 0.7 eV, and the standard errors leave that out.", "A stack has a gap if r²SCAN gives it over 0.3 eV at its one k-point. The others are averaged in, and the mean is unsound if they are the majority.", "By our own rule, a cell is partly crystallised if its cations' strongest Bragg peak is over half a perfect crystal's. Glassy ones have 0.15 to 0.4 of it, and some lie between.", "The hybrid's gaps of these glasses can miss those of real films by about 2 eV either way. Silica's is 9.9 eV against a measured 8.9 (Afanas'ev and Stesmans, 2000)."], "against_photoemission": "This very pair wasn't compared. In the check's Sc₂O₃ on Si, the insulator's conduction edge over the channel's valence edge is 0.33 eV below one group's measured value, and the barrier for holes is 0.51 eV above what follows from that group's gap of the insulator. This design may miss by another amount.", "this_stack": {"electron_barrier_ev": 2.24, "hole_barrier_ev": 2.47, "r2scan_gap_at_one_k_point_ev": 0.364}, "mean_of_all_stacks": {"electron_barrier_ev": 1.398, "hole_barrier_ev": 3.311, "percent_with_a_gap": 100.0}, "partly_crystallised": false, "strongest_bragg_peak_of_the_cations": 0.281, "mean_atom_of_the_channel_faces": {"bonds_to_insulator_anions": 1.875, "bonds_to_insulator_cations": 0.0, "bonds_along_the_face": 0.125, "share_with_under_four_bonds": 0.062}, "largest_force_left_ev_angstrom": 0.232, "quench_ps": 14.1, "structure_from_learned_potential": {"lattice_angstrom": [[10.88, 0.0, 0.0], [0.0, 10.88, 0.0], [0.0, 0.0, 32.549]], "sites_fractional": [["Si", 0.0501, 0.0438, 0.4172], ["Si", 0.2034, 0.2082, 0.4097], ["Si", 0.0069, 0.5227, 0.4205], ["Si", 0.2481, 0.6977, 0.4269], ["Si", 0.506, 0.0413, 0.4221], ["Si", 0.7381, 0.2288, 0.4201], ["Si", 0.5271, 0.5205, 0.4175], ["Si", 0.7315, 0.7345, 0.415], ["Si", 0.1111, 0.375, 0.3769], ["Si", 0.3714, 0.1281, 0.3727], ["Si", 0.1412, 0.8697, 0.384], ["Si", 0.3785, 0.6168, 0.3753], ["Si", 0.6331, 0.3738, 0.3772], ["Si", 0.8802, 0.1202, 0.3778], ["Si", 0.6136, 0.8831, 0.3802], ["Si", 0.8738, 0.6273, 0.3739], ["Si", 0.9941, 0.2491, 0.3339], ["Si", 0.25, 0.9929, 0.3349], ["Si", 0.007, 0.7564, 0.3367], ["Si", 0.2462, 0.4951, 0.335], ["Si", 0.5024, 0.2548, 0.3342], ["Si", 0.7481, 0.9977, 0.3363], ["Si", 0.498, 0.7532, 0.3356], ["Si", 0.7517, 0.4987, 0.3336], ["Si", 0.125, 0.125, 0.2925], ["Si", 0.375, 0.375, 0.2925], ["Si", 0.125, 0.625, 0.2925], ["Si", 0.375, 0.875, 0.2925], ["Si", 0.625, 0.125, 0.2925], ["Si", 0.875, 0.375, 0.2925], ["Si", 0.625, 0.625, 0.2925], ["Si", 0.875, 0.875, 0.2925], ["Si", 0.0, 0.0, 0.2507], ["Si", 0.25, 0.25, 0.2507], ["Si", 0.0, 0.5, 0.2507], ["Si", 0.25, 0.75, 0.2507], ["Si", 0.5, 0.0, 0.2507], ["Si", 0.75, 0.25, 0.2507], ["Si", 0.5, 0.5, 0.2507], ["Si", 0.75, 0.75, 0.2507], ["Si", 0.125, 0.375, 0.2089], ["Si", 0.375, 0.125, 0.2089], ["Si", 0.125, 0.875, 0.2089], ["Si", 0.375, 0.625, 0.2089], ["Si", 0.625, 0.375, 0.2089], ["Si", 0.875, 0.125, 0.2089], ["Si", 0.625, 0.875, 0.2089], ["Si", 0.875, 0.625, 0.2089], ["Si", 0.0, 0.25, 0.1671], ["Si", 0.25, 0.0, 0.1671], ["Si", 0.0, 0.75, 0.1671], ["Si", 0.25, 0.5, 0.1671], ["Si", 0.5, 0.25, 0.1671], ["Si", 0.75, 0.0, 0.1671], ["Si", 0.5, 0.75, 0.1671], ["Si", 0.75, 0.5, 0.1671], ["Si", 0.125, 0.125, 0.1253], ["Si", 0.375, 0.375, 0.1253], ["Si", 0.125, 0.625, 0.1253], ["Si", 0.375, 0.875, 0.1253], ["Si", 0.625, 0.125, 0.1253], ["Si", 0.875, 0.375, 0.1253], ["Si", 0.625, 0.625, 0.1253], ["Si", 0.875, 0.875, 0.1253], ["Si", 0.9959, 0.0067, 0.0821], ["Si", 0.2447, 0.2522, 0.082], ["Si", 0.9973, 0.5009, 0.0794], ["Si", 0.2483, 0.7497, 0.0844], ["Si", 0.5013, 0.0048, 0.084], ["Si", 0.7517, 0.2465, 0.0812], ["Si", 0.5055, 0.4999, 0.0834], ["Si", 0.7492, 0.7446, 0.0816], ["Si", 0.1199, 0.3708, 0.0353], ["Si", 0.3774, 0.1305, 0.0422], ["Si", 0.1203, 0.874, 0.0441], ["Si", 0.3802, 0.6294, 0.0437], ["Si", 0.6284, 0.3743, 0.04], ["Si", 0.8728, 0.1259, 0.0344], ["Si", 0.6242, 0.8784, 0.0425], ["Si", 0.8653, 0.6194, 0.0346], ["Si", 0.9765, 0.2682, 0.9876], ["Si", 0.2671, 0.9821, 0.0058], ["Si", 0.9792, 0.7727, 0.9994], ["Si", 0.2725, 0.4906, 0.0021], ["Si", 0.4783, 0.2775, 0.9991], ["Si", 0.7632, 0.9699, 0.9961], ["Si", 0.4763, 0.7841, 0.0008], ["Si", 0.7562, 0.4687, 0.9889], ["O", 0.3211, 0.4346, 0.7426], ["Sc", 0.2509, 0.5851, 0.7676], ["Sc", 0.8018, 0.2164, 0.6946], ["O", 0.9497, 0.7613, 0.7052], ["O", 0.6733, 0.4934, 0.9477], ["O", 0.9301, 0.0674, 0.6864], ["O", 0.0955, 0.1498, 0.6341], ["O", 0.0984, 0.5667, 0.7184], ["O", 0.1202, 0.62, 0.4256], ["O", 0.3204, 0.4788, 0.8224], ["O", 0.0268, 0.4323, 0.603], ["O", 0.2979, 0.1833, 0.8859], ["O", 0.9867, 0.7156, 0.6229], ["O", 0.7755, 0.4049, 0.5674], ["O", 0.8368, 0.4573, 0.8667], ["O", 0.7084, 0.3631, 0.6694], ["O", 0.5296, 0.2217, 0.9572], ["O", 0.8098, 0.7775, 0.4541], ["Sc", 0.4541, 0.5642, 0.9431], ["O", 0.4689, 0.4725, 0.4597], ["Sc", 0.6809, 0.5704, 0.5611], ["O", 0.8525, 0.2165, 0.8311], ["O", 0.311, 0.6763, 0.4711], ["O", 0.7605, 0.2618, 0.9104], ["Sc", 0.1646, 0.855, 0.8339], ["O", 0.6262, 0.6309, 0.426], ["Sc", 0.8556, 0.3789, 0.5075], ["Zr", 0.1647, 0.0925, 0.9111], ["Sc", 0.4429, 0.5986, 0.8485], ["O", 0.2187, 0.524, 0.5459], ["O", 0.0305, 0.0368, 0.4662], ["O", 0.0111, 0.2864, 0.5284], ["Zr", 0.1126, 0.0692, 0.7], ["Sc", 0.9123, 0.8176, 0.574], ["Sc", 0.7138, 0.5959, 0.7851], ["O", 0.6843, 0.7792, 0.7865], ["Zr", 0.198, 0.7298, 0.9205], ["Sc", 0.2731, 0.891, 0.7442], ["O", 0.508, 0.0051, 0.8917], ["O", 0.5861, 0.5384, 0.7412], ["O", 0.1701, 0.8983, 0.6871], ["Sc", 0.5082, 0.8453, 0.8025], ["O", 0.2583, 0.5714, 0.96], ["O", 0.0694, 0.5207, 0.793], ["O", 0.1498, 0.7612, 0.7783], ["Sc", 0.0883, 0.6015, 0.5841], ["O", 0.1094, 0.2806, 0.7868], ["O", 0.789, 0.2756, 0.4633], ["Sc", 0.6274, 0.1328, 0.9179], ["O", 0.1439, 0.2654, 0.7081], ["O", 0.4847, 0.5659, 0.5594], ["O", 0.1094, 0.0292, 0.7592], ["O", 0.3383, 0.2251, 0.8088], ["Sc", 0.638, 0.5261, 0.68], ["O", 0.8246, 0.2074, 0.6245], ["Sc", 0.5071, 0.0751, 0.7374], ["O", 0.8719, 0.2582, 0.7511], ["O", 0.5381, 0.7337, 0.9578], ["Sc", 0.3495, 0.1778, 0.4979], ["O", 0.3621, 0.6732, 0.9005], ["Zr", 0.4365, 0.112, 0.8443], ["Zr", 0.9866, 0.6697, 0.7576], ["Sc", 0.9967, 0.5556, 0.8492], ["O", 0.3309, 0.9334, 0.8136], ["O", 0.6066, 0.4869, 0.8231], ["O", 0.3199, 0.0794, 0.7217], ["Zr", 0.843, 0.4015, 0.6246], ["O", 0.8262, 0.8999, 0.6266], ["O", 0.0743, 0.4064, 0.8739], ["Sc", 0.1918, 0.3359, 0.5561], ["O", 0.5719, 0.235, 0.8614], ["O", 0.4942, 0.4758, 0.894], ["O", 0.8579, 0.5303, 0.7501], ["O", 0.2691, 0.3694, 0.6136], ["Sc", 0.7292, 0.1572, 0.7859], ["O", 0.2442, 0.2427, 0.4557], ["Sc", 0.3654, 0.5303, 0.6141], ["O", 0.2998, 0.7112, 0.715], ["Zr", 0.928, 0.2848, 0.8821], ["O", 0.8758, 0.3793, 0.9779], ["O", 0.7434, 0.5337, 0.5054], ["O", 0.3895, 0.3992, 0.9847], ["Zr", 0.9285, 0.0668, 0.6229], ["O", 0.0184, 0.2164, 0.9416], ["O", 0.8741, 0.8726, 0.9851], ["Sc", 0.144, 0.7148, 0.6762], ["O", 0.9499, 0.5014, 0.4659], ["Sc", 0.4764, 0.42, 0.7754], ["O", 0.2243, 0.6403, 0.6259], ["O", 0.678, 0.1198, 0.7246], ["Sc", 0.5963, 0.8509, 0.9048], ["O", 0.6896, 0.9937, 0.9536], ["O", 0.2188, 0.1476, 0.538], ["O", 0.2019, 0.0589, 0.9699], ["Sc", 0.1207, 0.3275, 0.6493], ["O", 0.4666, 0.8809, 0.7393], ["O", 0.0033, 0.9293, 0.8315], ["Zr", 0.823, 0.7477, 0.6612], ["O", 0.0641, 0.1578, 0.8623], ["O", 0.1956, 0.9102, 0.8974], ["Sc", 0.2867, 0.2485, 0.7494], ["Sc", 0.2108, 0.327, 0.839], ["O", 0.8898, 0.6861, 0.8144], ["O", 0.0068, 0.6995, 0.5382], ["Sc", 0.8641, 0.6657, 0.4983], ["Zr", 0.006, 0.3848, 0.7436], ["O", 0.1174, 0.6905, 0.8681], ["O", 0.8327, 0.0146, 0.7865], ["O", 0.9673, 0.9976, 0.5644], ["O", 0.3572, 0.3465, 0.523], ["O", 0.6258, 0.1312, 0.4266], ["Zr", 0.3745, 0.5296, 0.5108], ["O", 0.4887, 0.2585, 0.7496], ["O", 0.5603, 0.0454, 0.7988], ["O", 0.7476, 0.8999, 0.8752], ["O", 0.474, 0.5656, 0.6603], ["O", 0.6647, 0.718, 0.6904], ["Sc", 0.4831, 0.701, 0.7209], ["Sc", 0.0483, 0.1089, 0.5216], ["Zr", 0.6596, 0.4014, 0.882], ["O", 0.0527, 0.7318, 0.9586], ["O", 0.9526, 0.3663, 0.6795], ["O", 0.7636, 0.5785, 0.6305], ["O", 0.768, 0.7301, 0.5509], ["O", 0.4372, 0.04, 0.4655], ["Zr", 0.8231, 0.8668, 0.8233], ["Sc", 0.9987, 0.1072, 0.8035], ["O", 0.3583, 0.8725, 0.9854], ["O", 0.4239, 0.674, 0.786], ["O", 0.5448, 0.756, 0.8562]]}, "structure_after_r2scan": {"lattice_angstrom": [[10.88, 0.0, 0.0], [0.0, 10.88, 0.0], [0.0, 0.0, 32.549]], "sites_fractional": [["Si", 0.0487, 0.0405, 0.4167], ["Si", 0.2006, 0.2031, 0.4117], ["Si", 0.0096, 0.5209, 0.4209], ["Si", 0.2513, 0.6931, 0.4286], ["Si", 0.5075, 0.0384, 0.4224], ["Si", 0.7393, 0.2247, 0.4205], ["Si", 0.5292, 0.5187, 0.4186], ["Si", 0.7308, 0.7327, 0.4162], ["Si", 0.1142, 0.3727, 0.3777], ["Si", 0.3707, 0.1286, 0.3739], ["Si", 0.1389, 0.8684, 0.3822], ["Si", 0.3802, 0.6162, 0.3754], ["Si", 0.6338, 0.3725, 0.3772], ["Si", 0.8803, 0.1183, 0.3767], ["Si", 0.6145, 0.8814, 0.3804], ["Si", 0.8739, 0.6255, 0.3747], ["Si", 0.995, 0.2495, 0.3341], ["Si", 0.2509, 0.9935, 0.3351], ["Si", 0.0057, 0.7536, 0.337], ["Si", 0.2464, 0.4953, 0.3359], ["Si", 0.5015, 0.2536, 0.3352], ["Si", 0.747, 0.9969, 0.3365], ["Si", 0.4987, 0.7529, 0.3358], ["Si", 0.7518, 0.4985, 0.3341], ["Si", 0.125, 0.125, 0.2925], ["Si", 0.375, 0.375, 0.2925], ["Si", 0.125, 0.625, 0.2925], ["Si", 0.375, 0.875, 0.2925], ["Si", 0.625, 0.125, 0.2925], ["Si", 0.875, 0.375, 0.2925], ["Si", 0.625, 0.625, 0.2925], ["Si", 0.875, 0.875, 0.2925], ["Si", 0.0, 0.0, 0.2507], ["Si", 0.25, 0.25, 0.2507], ["Si", 0.0, 0.5, 0.2507], ["Si", 0.25, 0.75, 0.2507], ["Si", 0.5, 0.0, 0.2507], ["Si", 0.75, 0.25, 0.2507], ["Si", 0.5, 0.5, 0.2507], ["Si", 0.75, 0.75, 0.2507], ["Si", 0.125, 0.375, 0.2089], ["Si", 0.375, 0.125, 0.2089], ["Si", 0.125, 0.875, 0.2089], ["Si", 0.375, 0.625, 0.2089], ["Si", 0.625, 0.375, 0.2089], ["Si", 0.875, 0.125, 0.2089], ["Si", 0.625, 0.875, 0.2089], ["Si", 0.875, 0.625, 0.2089], ["Si", 0.0, 0.25, 0.1671], ["Si", 0.25, 0.0, 0.1671], ["Si", 0.0, 0.75, 0.1671], ["Si", 0.25, 0.5, 0.1671], ["Si", 0.5, 0.25, 0.1671], ["Si", 0.75, 0.0, 0.1671], ["Si", 0.5, 0.75, 0.1671], ["Si", 0.75, 0.5, 0.1671], ["Si", 0.125, 0.125, 0.1253], ["Si", 0.375, 0.375, 0.1253], ["Si", 0.125, 0.625, 0.1253], ["Si", 0.375, 0.875, 0.1253], ["Si", 0.625, 0.125, 0.1253], ["Si", 0.875, 0.375, 0.1253], ["Si", 0.625, 0.625, 0.1253], ["Si", 0.875, 0.875, 0.1253], ["Si", 0.9952, 0.0062, 0.0826], ["Si", 0.2448, 0.2529, 0.0833], ["Si", 0.9975, 0.4998, 0.0805], ["Si", 0.2473, 0.7514, 0.085], ["Si", 0.4998, 0.0053, 0.0843], ["Si", 0.7514, 0.2472, 0.0817], ["Si", 0.5048, 0.5013, 0.0841], ["Si", 0.7495, 0.7451, 0.0826], ["Si", 0.1186, 0.3683, 0.037], ["Si", 0.3756, 0.133, 0.0433], ["Si", 0.1201, 0.8749, 0.0444], ["Si", 0.3791, 0.6306, 0.0448], ["Si", 0.6287, 0.3777, 0.0413], ["Si", 0.8719, 0.1248, 0.0351], ["Si", 0.6234, 0.8774, 0.0438], ["Si", 0.867, 0.6196, 0.0367], ["Si", 0.9794, 0.2637, 0.9893], ["Si", 0.2664, 0.9849, 0.0071], ["Si", 0.9771, 0.7729, 0.0015], ["Si", 0.2667, 0.4922, 0.0052], ["Si", 0.4759, 0.2831, 0.0021], ["Si", 0.7606, 0.9698, 0.9978], ["Si", 0.4762, 0.7843, 0.0021], ["Si", 0.7639, 0.4697, 0.9921], ["O", 0.3248, 0.4006, 0.7464], ["Sc", 0.2476, 0.5657, 0.7626], ["Sc", 0.792, 0.2018, 0.6919], ["O", 0.9467, 0.7471, 0.7027], ["O", 0.6917, 0.4971, 0.9495], ["O", 0.9211, 0.0526, 0.6839], ["O", 0.0896, 0.1396, 0.6333], ["O", 0.0978, 0.5507, 0.715], ["O", 0.1218, 0.6193, 0.4266], ["O", 0.3306, 0.4479, 0.8269], ["O", 0.0254, 0.424, 0.603], ["O", 0.3009, 0.1831, 0.8865], ["O", 0.9881, 0.707, 0.6217], ["O", 0.7772, 0.3967, 0.566], ["O", 0.8399, 0.4558, 0.8668], ["O", 0.7044, 0.3515, 0.6676], ["O", 0.5304, 0.2279, 0.9606], ["O", 0.8085, 0.7759, 0.4553], ["Sc", 0.4357, 0.5719, 0.945], ["O", 0.4706, 0.4641, 0.4598], ["Sc", 0.6823, 0.5609, 0.5599], ["O", 0.8502, 0.2147, 0.8311], ["O", 0.3128, 0.6687, 0.4728], ["O", 0.7675, 0.2642, 0.9139], ["Sc", 0.1527, 0.8385, 0.8314], ["O", 0.6256, 0.6299, 0.4284], ["Sc", 0.8597, 0.373, 0.5072], ["Zr", 0.1695, 0.0863, 0.9102], ["Sc", 0.4375, 0.5865, 0.851], ["O", 0.2209, 0.5134, 0.5461], ["O", 0.0258, 0.0269, 0.4653], ["O", 0.0139, 0.2786, 0.529], ["Zr", 0.1012, 0.0559, 0.6968], ["Sc", 0.9158, 0.8094, 0.5724], ["Sc", 0.7125, 0.584, 0.7863], ["O", 0.6711, 0.7622, 0.7884], ["Zr", 0.1818, 0.7258, 0.9196], ["Sc", 0.2702, 0.8768, 0.7436], ["O", 0.5176, 0.0172, 0.8903], ["O", 0.5863, 0.5215, 0.7423], ["O", 0.1671, 0.8872, 0.6868], ["Sc", 0.4917, 0.8289, 0.8042], ["O", 0.2436, 0.573, 0.9635], ["O", 0.0708, 0.5115, 0.7901], ["O", 0.1404, 0.7461, 0.7745], ["Sc", 0.0894, 0.5917, 0.5834], ["O", 0.0949, 0.2722, 0.7871], ["O", 0.7939, 0.2676, 0.4636], ["Sc", 0.6284, 0.1399, 0.9215], ["O", 0.1336, 0.2515, 0.7067], ["O", 0.4859, 0.5537, 0.5604], ["O", 0.1073, 0.0355, 0.7567], ["O", 0.317, 0.1889, 0.8088], ["Sc", 0.6386, 0.514, 0.6809], ["O", 0.8177, 0.197, 0.6221], ["Sc", 0.5052, 0.0505, 0.7426], ["O", 0.8617, 0.2478, 0.7484], ["O", 0.5294, 0.7357, 0.9577], ["Sc", 0.3497, 0.167, 0.4989], ["O", 0.3419, 0.6595, 0.9006], ["Zr", 0.4615, 0.1346, 0.8424], ["Zr", 0.9831, 0.6566, 0.7552], ["Sc", 0.9947, 0.5455, 0.8462], ["O", 0.3112, 0.8952, 0.806], ["O", 0.6053, 0.4925, 0.8275], ["O", 0.3295, 0.0726, 0.7245], ["Zr", 0.841, 0.3902, 0.6234], ["O", 0.825, 0.89, 0.6244], ["O", 0.0736, 0.3991, 0.8725], ["Sc", 0.1925, 0.3254, 0.556], ["O", 0.5755, 0.2517, 0.8697], ["O", 0.4997, 0.4845, 0.8994], ["O", 0.8569, 0.5126, 0.7494], ["O", 0.2678, 0.3603, 0.614], ["Sc", 0.7242, 0.1699, 0.7842], ["O", 0.2323, 0.2278, 0.4594], ["Sc", 0.3671, 0.5192, 0.6142], ["O", 0.2983, 0.6943, 0.7143], ["Zr", 0.9282, 0.2797, 0.8824], ["O", 0.881, 0.3772, 0.9827], ["O", 0.7451, 0.5264, 0.5045], ["O", 0.3839, 0.4016, 0.9875], ["Zr", 0.9234, 0.0579, 0.6198], ["O", 0.0205, 0.2159, 0.9429], ["O", 0.8718, 0.873, 0.9881], ["Sc", 0.1424, 0.7028, 0.6746], ["O", 0.9539, 0.497, 0.4664], ["Sc", 0.4775, 0.4106, 0.7819], ["O", 0.2258, 0.6299, 0.6251], ["O", 0.6615, 0.1174, 0.7228], ["Sc", 0.5929, 0.8554, 0.9045], ["O", 0.6883, 0.9925, 0.9548], ["O", 0.2199, 0.1375, 0.5394], ["O", 0.2028, 0.0549, 0.9694], ["Sc", 0.1177, 0.3183, 0.6487], ["O", 0.4648, 0.864, 0.7388], ["O", 0.9947, 0.921, 0.8276], ["Zr", 0.8202, 0.7369, 0.6588], ["O", 0.0627, 0.1495, 0.8628], ["O", 0.1894, 0.9022, 0.8951], ["Sc", 0.255, 0.2229, 0.7531], ["Sc", 0.2101, 0.3081, 0.8419], ["O", 0.8857, 0.6777, 0.8104], ["O", 0.0088, 0.6897, 0.5374], ["Sc", 0.8657, 0.6592, 0.4975], ["Zr", 0.9973, 0.3741, 0.7416], ["O", 0.1029, 0.6825, 0.8673], ["O", 0.8182, 0.0139, 0.7871], ["O", 0.9682, 0.9906, 0.5625], ["O", 0.359, 0.3362, 0.5233], ["O", 0.6265, 0.1289, 0.4275], ["Zr", 0.3761, 0.5192, 0.5113], ["O", 0.5429, 0.2403, 0.7843], ["O", 0.5509, 0.0127, 0.8029], ["O", 0.748, 0.877, 0.8747], ["O", 0.473, 0.5534, 0.6618], ["O", 0.6667, 0.7047, 0.6911], ["Sc", 0.4833, 0.6848, 0.7212], ["Sc", 0.0511, 0.1021, 0.5198], ["Zr", 0.6675, 0.4124, 0.8884], ["O", 0.0432, 0.7313, 0.9595], ["O", 0.9468, 0.3548, 0.6777], ["O", 0.763, 0.5669, 0.6301], ["O", 0.7711, 0.7201, 0.551], ["O", 0.4389, 0.0328, 0.4659], ["Zr", 0.8116, 0.8594, 0.8203], ["Sc", 0.9888, 0.0988, 0.8034], ["O", 0.363, 0.8786, 0.9892], ["O", 0.4157, 0.6465, 0.7854], ["O", 0.5215, 0.7564, 0.8595]]}, "definitions": "The barrier for holes is the channel's valence edge less the insulator's, and that for electrons is the insulator's conduction edge less the channel's. By our own rule, the glass's valence edge passes over one filled level for every 20 anions, which in oxides usually puts it 0.2 to 0.7 eV under the highest, and with nitrogen can put it further. Its conduction edge passes over up to as many empty levels that are spread over fewer than ten atoms.", "run_times": ["r²SCAN and HSE06 on the channel's crystal in our DFT code (8 atoms): 26 s on 16 vCPUs (Intel Xeon).", "melt, quench and vibrations of the glass with PET-MAD, 6 runs (106 atoms): 1,448 to 1,593 s each on 4 vCPUs (AMD EPYC, Intel Xeon).", "r²SCAN relaxation of the glass in our DFT code, 6 runs (106 atoms): 140 to 406 s each on 16 vCPUs (AMD EPYC, Intel Xeon).", "levels of the glass in our DFT code, once with HSE06 and twice with dielectric-dependent PBE0, 6 runs (106 atoms): 230 to 471 s each on 16 vCPUs (AMD EPYC, Intel Xeon).", "melt and quench of the insulator on the channel with PET-MAD, 10 runs (218 atoms): 555 to 1,508 s each on 16 vCPUs (AMD EPYC, Intel Xeon).", "r²SCAN relaxation of the stack in our DFT code, 10 runs (218 atoms): 106 to 323 s each on 16 vCPUs (AMD EPYC, Intel Xeon)."]}